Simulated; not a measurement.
{"formula": "VMn6Al5", "space_group": "Immm", "property": "magnetic ground state among collinear orders", "method": {"name": "r²SCAN", "program": "dft", "known_error": "On metals of V to Ni other than oxides and halides in our tests, it told rightly whether a magnet has a net moment or is an antiferromagnet in 82 of 96, made strong magnets' net moments 14% too large on average, and gave moments to 13 of 22 that have no magnetic order. Its competing phases and elements may have used any of our builds. Put on one zero, their energies agreed within 0.13 meV per atom in nine of ten, but about one magnetic run in fifty ended in another state."}, "notes": ["The moments are spins alone, and a site's is that within a sphere whose radius is about 0.4 of its atom's shortest bond.", "A label such as Mn1 counts that element's sites, in the structure's order.", "Moments that are too large can reverse the polarisation's sign, as they do in iron.", "In our tests r²SCAN made most magnetic metals' net moments too large, a few by over half. A weak moment can be several times too large, and even a large one may not be real.", "r²SCAN's large moments on Mn made several metals' volumes over 5% too large in our tests."], "caution": "Some of these results are doubtful; see the notes after them.", "structure": {"cell": {"a": 4.292, "b": 6.058, "c": 12.889}, "sites": [["V", "2a", 0, 0, 0], ["Mn", "4h", 0, 0.2524, 0.5], ["Mn", "8l", 0, 0.2492, 0.1669], ["Al", "2d", 0.5, 0, 0.5], ["Al", "4i", 0, 0, 0.3337], ["Al", "4j", 0.5, 0, 0.1647]], "relaxed_in": "r²SCAN", "starting_structure": "a calculated one from the Alexandria database"}, "values": {"magnetic_order": "ferrimagnetic", "kind_of_order_is_decided_in_this_method": true, "net_moment_μB_per_formula_unit": 17.54, "magnetisation_T": 1.22, "site_moments_μB": {"V": -1.93, "Mn1": 3.33, "Mn2": 3.33, "Al1": -0.07, "Al2": -0.11, "Al3": -0.07}, "spin_polarisation_at_fermi_level_percent": -36, "list_of_orders": [{"order": "the ground state's order (spins opposed in all of the Mn1–V pairs at 2.62 Å, all of the Mn2–V pairs at 2.63 Å, none of the Mn2–Mn2 pairs at 3.03 Å and none of the Mn1–Mn1 pairs at 3.06 Å)", "energy_meV_per_magnetic_atom": 0}, {"order": "spins opposed in all of the Mn1–V pairs at 2.62 Å, all of the Mn2–V pairs at 2.63 Å, half of the Mn2–Mn2 pairs at 3.03 Å and none of the Mn1–Mn1 pairs at 3.06 Å", "energy_meV_per_magnetic_atom": 37}, {"order": "spins opposed in all of the Mn1–V pairs at 2.62 Å, all of the Mn2–V pairs at 2.63 Å, half of the Mn2–Mn2 pairs at 3.03 Å and all of the Mn1–Mn1 pairs at 3.06 Å", "energy_meV_per_magnetic_atom": 59}]}, "ground_state": {"method": "r²SCAN", "program": "dft", "energy_above_hull_meV_per_atom": 42}, "notes_on_the_results": {"notes": ["By their coarse meshes of k-points, the list's energies can be several meV off.", "The polarisation is averaged over about 0.1 eV, and is negative since it favours the minority spin.", "Spins are opposed in all of the Mn1–V pairs at 2.62 Å and in all of the Mn2–V pairs at 2.63 Å.", "This is the lowest state found from 30 collinear starts. The list's distances and energies, per V or Mn atom, are from rougher runs with fewer k-points, on the structure relaxed from parallel spins. Some spins of a parallel start turned over by themselves, so there is no relaxed parallel state to compare with. The list leaves out further states, from +84 up."]}}